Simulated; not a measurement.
{"formula": "V2ICl5", "space_group": "P1", "property": "electric field gradients and quadrupole couplings", "method": {"name": "r²SCAN+U+rVV10 (U = 1 eV on V)", "program": "dft", "known_error": "In our tests on 74 crystals, none a known magnet or with a U, 83 quadrupole couplings lay typically 10% from the measured ones, but small ones can be far off, and in four salts with nearly degenerate d orbitals Fe's Mössbauer splittings were mostly 1.6 to 3 times too large."}, "notes": ["The gradients are for atoms at rest. Vzz is the tensor's principal value of largest size. A coupling is the size of eQVzz/h, for the isotope's tabulated quadrupole moment Q (Stone, IAEA, INDC(NDS)-0833, 2021). A site's number counts its element's sites in the structure's order.", "Spin–orbit coupling is left out, which can move the gradients at and beside I. In our tests it moved some heavy elements' by next to nothing, and Bi's in Bi₂Se₃ by over half.", "The gradients are those of the magnetic state, whose order, uneven filling of the orbitals or slight distortion can give a site a gradient or an asymmetry that the structure's symmetry forbids. Where it makes a site's atoms differ, the largest is given. An NQR line leaves out the hyperfine field of that order, which would split it.", "The remaining notes are on the crystal's structure and ground state.", "In our tests on five chlorides and bromides, the gap in r²SCAN with a U was up to 1.5 eV too narrow.", "With spin–orbit coupling a gap in r²SCAN+U+rVV10 is usually too narrow, so it needn't be nearer the real one than the gap without.", "r²SCAN+U+rVV10 can choose the wrong magnetic order, or give one to a crystal that really has none.", "With a U, an order of the d orbitals can distort a crystal far more than it really does."], "caution": "The crystal's structure or ground state is in some doubt; see the notes after the results.", "values": {"sites": {"V1": {"Vzz_1e21_V_per_m2": -6.86, "asymmetry": 0.72, "isotope": "51V", "quadrupole_coupling_size_MHz": 8.63, "highest_NQR_line_MHz": 1.75}, "V2": {"Vzz_1e21_V_per_m2": -7.43, "asymmetry": 0.62, "isotope": "51V", "quadrupole_coupling_size_MHz": 9.35, "highest_NQR_line_MHz": 1.92}, "I": {"Vzz_1e21_V_per_m2": -31.1, "asymmetry": 0.69, "isotope": "127I", "quadrupole_coupling_size_MHz": 517, "highest_NQR_line_MHz": 144}, "Cl1": {"Vzz_1e21_V_per_m2": -9.39, "asymmetry": 0.25, "Vzz_axis": "at 90° to its shortest bond (to V)", "isotope": "35Cl", "quadrupole_coupling_size_MHz": 18.6, "highest_NQR_line_MHz": 9.37}, "Cl2": {"Vzz_1e21_V_per_m2": -9.52, "asymmetry": 0.19, "Vzz_axis": "at 90° to its shortest bond (to V)", "isotope": "35Cl", "quadrupole_coupling_size_MHz": 18.8, "highest_NQR_line_MHz": 9.46}, "Cl3": {"Vzz_1e21_V_per_m2": -9.52, "asymmetry": 0.23, "Vzz_axis": "at 90° to its shortest bond (to V)", "isotope": "35Cl", "quadrupole_coupling_size_MHz": 18.8, "highest_NQR_line_MHz": 9.48}, "Cl4": {"Vzz_1e21_V_per_m2": -9.16, "asymmetry": 0.16, "Vzz_axis": "at 88° to its shortest bond (to V)", "isotope": "35Cl", "quadrupole_coupling_size_MHz": 18.1, "highest_NQR_line_MHz": 9.08}, "Cl5": {"Vzz_1e21_V_per_m2": -9.03, "asymmetry": 0.2, "Vzz_axis": "at 89° to its shortest bond (to V)", "isotope": "35Cl", "quadrupole_coupling_size_MHz": 17.8, "highest_NQR_line_MHz": 8.98}}}, "structure": {"cell": {"a": 6.017, "b": 6.297, "c": 6.302, "alpha": 63.1, "beta": 86.11, "gamma": 87.14}, "sites": [["V", "1a", 0, 0, 0], ["V", "1a", 0.4933, 0.0005, 0.0005], ["I", "1a", 0.7432, 0.3444, 0.6555], ["Cl", "1a", 0.2211, 0.2865, 0.0218], ["Cl", "1a", 0.2512, 0.7118, 0.2876], ["Cl", "1a", 0.2664, 0.9808, 0.7135], ["Cl", "1a", 0.7257, 0.0143, 0.2856], ["Cl", "1a", 0.7712, 0.7146, 0.9852]], "relaxed_in": "r²SCAN+U+rVV10 (U = 1 eV on V)", "starting_structure": "a calculated one from the Open Quantum Materials Database"}, "ground_state": {"method": "r²SCAN+U+rVV10", "program": "dft", "energy_above_hull_meV_per_atom": 60, "magnetic_order": "antiferromagnetic"}, "notes_on_the_results": {"notes": ["By Löwdin's projections, Cl1's p orbital along the axis of Vzz holds 1.91 electrons, and the two across it 1.76 each on average; Cl2's p orbital along the axis of Vzz holds 1.91 electrons, and the two across it 1.76 each on average; Cl3's p orbital along the axis of Vzz holds 1.90 electrons, and the two across it 1.75 each on average. These counts move charge from anions to cations, so they compare only between sites with like neighbours, and to about 0.03 electron. In our tests an imbalance of under 0.2 electron followed the gradient poorly.", "The remaining notes are on the crystal's structure and ground state.", "The crystal's relaxation began in space group Amm2 with 8 atoms in the primitive cell, and didn't keep that symmetry.", "The electrons with a U may settle in several states, and this is the lowest that a search found in this cell."]}, "run_times": {"this_property": ["r²SCAN+U+rVV10 single point with electric field gradients (16 atoms, 108 k-points, spin-polarised): 36 s on 16 vCPUs (AMD EPYC).", "r²SCAN+U+rVV10 single point (16 atoms, 108 k-points, spin-polarised): 44 s on 16 vCPUs (AMD EPYC).", "Together these used 21 vCPU-minutes."]}}